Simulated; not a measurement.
{"formula": "TlScMo2O8", "space_group": "P-3m1", "property": "dielectric response", "method": {"name": "r²SCAN perturbation theory, at 0 K", "program": "dft", "known_error": "In our tests against measurements, in r²SCAN, electronic permittivities under 5, in transition metals' compounds, were typically 10% off (4 crystals), and static ones under 20 were 4% off (85, mostly measured at room temperature)."}, "notes": ["The indices and the reflectance, at normal incidence, hold well below the gap and above the vibrations, and the polarisability is by Clausius and Mossotti's relation. A single permittivity is a mean over directions, and the single index and the reflectance follow from the mean electronic permittivity. The principal indices are listed lowest first, and the birefringence is their spread.", "Tensors have x along a and y in the plane of a and b, and a Born tensor is that of the atom at its site's listed position, with a row for each direction of the field. An element's sites are numbered in the structure's order.", "The listed frequencies are harmonic, at Γ and transverse, with each degenerate set given once. Stability away from Γ wasn't calculated.", "The values leave out spin–orbit coupling.", "The remaining notes are on the crystal's structure and ground state.", "A real form can lie above another if it is made at high pressure or temperature. DFT can also misrank two forms, as r²SCAN puts rutile above anatase, and hcp Co above bcc.", "In a wide-gap oxide of Ti, V, Nb, Ta, Mo or W, the gap in r²SCAN is typically 0 to 15% below the measured edge of absorption, by our tests."], "caution": "The crystal's structure or ground state is in some doubt; see the notes after the results.", "structure": {"cell": {"a": 5.815, "c": 7.42}, "sites": [["Tl", "1a", 0, 0, 0], ["Sc", "1b", 0, 0, 0.5], ["Mo", "2d", "1/3", "2/3", 0.2545], ["O", "2d", "1/3", "2/3", 0.0225], ["O", "6i", 0.1658, 0.8342, 0.3311]], "relaxed_in": "r²SCAN", "starting_structure": "a calculated one from the Materials Project"}, "values": {"static_permittivity": 11.4, "electronic_permittivity": 3.41, "ionic_permittivity": 8.03, "refractive_index": 1.85, "principal_refractive_indices": [1.789, 1.874, 1.874], "birefringence": 0.085, "reflectance_below_the_gap": 0.088, "electronic_polarisability_Å3_per_formula_unit": 23.1, "static_permittivity_tensor": [[12.2, 0, 0], [0, 12.2, 0], [0, 0, 10.0]], "electronic_permittivity_tensor": [[3.51, 0, 0], [0, 3.51, 0], [0, 0, 3.2]], "born_charges_e": [{"site": "Tl", "mean": 1.75, "tensor": [[1.64, 0, 0], [0, 1.64, 0], [0, 0, 1.96]]}, {"site": "Sc", "mean": 5.4, "tensor": [[5.54, 0, 0], [0, 5.54, 0], [0, 0, 5.12]]}, {"site": "Mo", "mean": 4.1, "tensor": [[4.45, 0, 0], [0, 4.45, 0], [0, 0, 3.4]]}, {"site": "O1", "mean": -1.25, "tensor": [[-0.71, 0, 0], [0, -0.71, 0], [0, 0, -2.34]]}, {"site": "O2", "mean": -2.14, "tensor": [[-3.3, 1.48, 1.16], [1.48, -1.59, -0.67], [0.88, -0.51, -1.53]]}], "infrared_active_frequencies_cm-1": [30, 59, 120, 254, 278, 293, 351, 354, 789, 874, 970], "permittivity_that_each_adds": [2.25, 1.56, 0.22, 2.0, 0.01, 0.3, 0.1, 0.52, 0.9, 0.18, 0.0], "other_optical_frequencies_cm-1": [38, 60, 108, 148, 151, 326, 345, 350, 791, 943, 983], "highest_polar_longitudinal_frequency_cm-1": 972}, "ground_state": {"method": "r²SCAN", "program": "dft", "energy_above_hull_meV_per_atom": 7, "magnetic_order": "none"}, "notes_on_the_results": {"notes": ["Of the 8.03 that the ions add to the mean permittivity, 2.25 comes from the vibration at 30 cm⁻¹ (kinetic energy 62% Tl, 16% Mo and 16% O), 2.00 from that at 254 cm⁻¹ (67% Sc and 32% O) and 1.56 from that at 59 cm⁻¹ (63% Tl, 20% Mo and 15% O). The polar vibrations' mean frequency, weighted by what each adds and taken over inverse squares, is 52 cm⁻¹.", "The lowest optical vibration's kinetic energy is 62% Tl, 16% Mo and 16% O, and the highest one's 100% O.", "The structure's symmetry forbids piezoelectricity.", "The remaining notes are on the crystal's structure and ground state.", "The crystal lies 7 meV per atom above another structure of this formula, one from the Materials Project in space group Pnma."]}, "run_times": {"this_property": ["r²SCAN DFPT Γ-point phonons, permittivity and Born charges with their ground state (12 atoms, 48 k-points, further k-points of its own for the field's response): 48 s on 4 vCPUs (Intel Xeon 6975P-C)."]}}